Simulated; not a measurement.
{"formula": "BaP3", "space_group": "C2/m", "property": "electric field gradients and quadrupole couplings", "method": {"name": "r²SCAN", "program": "dft", "known_error": "In our tests on 74 crystals, 83 quadrupole couplings of various elements lay typically 10% from the measured ones, and within 25% four times in five, though small ones can be far off."}, "notes": ["The gradients are for atoms at rest. Vzz is the tensor's principal value of largest size. A coupling is the size of eQVzz/h, for the isotope's tabulated quadrupole moment Q (Stone, IAEA, INDC(NDS)-0833, 2021). A site's number counts its element's sites in the structure's order.", "The remaining notes are on the crystal's structure and ground state.", "A crystal with this formula and space group has been made, but this one began from another, predicted structure, and needn't have the same arrangement of atoms."], "caution": "The crystal's structure or ground state is in some doubt; see the notes after the results.", "structure": {"cell": {"a": 12.009, "b": 7.548, "c": 8.969, "beta": 102.49}, "sites": [["Ba", "4i", 0.0421, 0, 0.2432], ["Ba", "4i", 0.2888, 0, 0.7233], ["P", "4i", 0.3335, 0, 0.3405], ["P", "4i", 0.4082, 0, 0.1311], ["P", "8j", 0.093, 0.2687, 0.5267], ["P", "8j", 0.1547, 0.2492, 0.9811]], "relaxed_in": "r²SCAN", "starting_structure": "a guess, made by putting other elements into another crystal's structure, and relaxing or resizing it with learned potentials"}, "values": {"sites": {"Ba1": {"Vzz_1e21_V_per_m2": -4.73, "asymmetry": 0.28, "Vzz_axis": "at 61° to its shortest bond (to P)", "isotope": "137Ba", "quadrupole_coupling_size_MHz": 27.0, "highest_NQR_line_MHz": 13.7}, "Ba2": {"Vzz_1e21_V_per_m2": -4.33, "asymmetry": 0.21, "Vzz_axis": "at 38° to its shortest bond (to P)", "isotope": "137Ba", "quadrupole_coupling_size_MHz": 24.7, "highest_NQR_line_MHz": 12.4}, "P1": {"Vzz_1e21_V_per_m2": -8.61, "asymmetry": 0.24}, "P2": {"Vzz_1e21_V_per_m2": -8.99, "asymmetry": 0.09}, "P3": {"Vzz_1e21_V_per_m2": -10.2, "asymmetry": 0.75}, "P4": {"Vzz_1e21_V_per_m2": -11.5, "asymmetry": 0.76}}}, "ground_state": {"method": "r²SCAN", "program": "dft", "energy_above_hull_meV_per_atom": 11, "magnetic_order": "none"}, "notes_on_the_results": {"notes": ["The remaining notes are on the crystal's structure and ground state.", "The crystal lies 11 meV per atom above another structure of this formula, one from the Materials Project in space group C2/m too but with its atoms arranged differently.", "At its size, the gap in r²SCAN is typically 20 to 40% too narrow, by our tests, and can be under half the real one."]}, "run_times": {"this_property": ["r²SCAN single point with electric field gradients (16 atoms, 108 k-points): 7 s on 16 vCPUs (AMD EPYC)."]}}